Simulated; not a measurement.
{"formula": "Li4Be3(PO4)3Cl", "space_group": "P-43n", "property": "second-order optical susceptibility", "method": {"name": "r²SCAN perturbation theory to third order, for the electrons at low frequency with the ions held", "program": "The DFT code, with our own scripts for the figures over directions", "known_error": "In our tests on 17 crystals with gaps over 1.5 eV in r²SCAN, a main entry was typically 15% from the one measured with infrared light and at worst 3 times it, in NaNO₂, and small entries were far rougher."}, "notes": ["The response has local fields but no excitons, and keeps r²SCAN's own gap, which is about 7.1 eV on its k-mesh, though a mesh can miss the band edges.", "d is half of χ⁽²⁾, in Voigt's notation with x, y and z along a, b and c. Symmetry, and Kleinman's at low frequency, gives the entries that aren't listed, and all change sign in the inverted crystal.", "A powder's d is Kurtz and Perry's root mean square over orientations, which ignores phase matching. The largest d is a size, without its sign.", "Miller's ratio is the powder's d over the cube of the mean linear susceptibility.", "A direction in square brackets is a lattice vector's.", "The remaining notes are on the crystal's structure and ground state.", "The gap in r²SCAN is typically 20 to 30% too narrow, by our tests."], "values": {"powder_d_pm_per_V": 0.39, "largest_d_with_pump_and_harmonic_polarised_alike_pm_per_V": 0.53, "light_polarised_for_that_d": "along [111]", "d_pm_per_V": {"d14": 0.46}, "refractive_index": 1.553, "miller_ratio_pm_per_V": 0.138}, "structure": {"cell": {"a": 8.013}, "sites": [["Li", "8e", 0.1745, 0.1745, 0.1745], ["Be", "6c", 0.25, 0.5, 0], ["P", "6d", 0.25, 0, 0.5], ["O", "24i", 0.085, 0.3649, 0.6434], ["Cl", "2a", 0, 0, 0]], "relaxed_in": "r²SCAN", "starting_structure": "a measured one from the Crystallography Open Database"}, "ground_state": {"method": "r²SCAN", "program": "dft", "energy_above_hull_meV_per_atom": 0, "magnetic_order": "none"}, "run_times": {"this_property": ["r²SCAN DFPT Raman tensors and χ⁽²⁾ with their ground state (46 atoms, 2×2×2 k-mesh, 3×3×3 k-mesh for the density and further k-points of its own for the field's response): 49 s on 16 vCPUs (AMD EPYC)."]}}